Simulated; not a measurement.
{"material": "amorphous SiO₂/largely crystalline HfO₂ with an oxide layer of 50% P and 50% V, at 10.9×10¹⁴ cations/cm²", "family": "thinner and thicker dipole layers between amorphous silica and largely crystalline hafnia", "design": {"dopant": "P", "codopant": "V", "share": 50, "cations": 12}, "added_cations_1e14_per_cm2": {"P": 5.44, "V": 5.44}, "method": "Learned potentials made this structure. NEP89 quenched the two films, and PET-MAD relaxed them, and then, with every mass set to 25 u, melted the middle of the stack at 5000 K, held it at 3200 K for 4.5 ps, cooled it to 1400 K in 9 ps and then to 100 K, and relaxed it. r²SCAN at 500 eV (PAW, Γ point, dipole correction) then relaxed it for up to 12 steps, towards 0.12 eV/Å. Atoms tagged 0 stayed where the potentials put them, and those tagged 2 moved as one body. The undoped stacks' and crystalline oxides' values were calculated beforehand in the DFT code, with the same PAW files. A threshold shift is the vacuum step of a blank, which is the same stack with a layer of HfO₂, less this stack's. In trials with P alone, at eight cations a cell, no chain of bonds joined the silica to the hafnia in 3 of 16 cells. The shift of such a cell is that of two separate faces with the oxide between them, and not of a bonded gate stack. The blank's layer has as many cations as this one. What HSE06 adds to the blank is taken from a blank with eight. No cell was tested for whether bonds still join the silica to the hafnia.", "check_against_measurements": "At this dose the method failed its check. With La, Al and Y, mean shifts from the blank were 0.37 V off, where predicting no shift gives 0.29, though the three came out in the measured order. From the stack with no layer, which wasn't the check's zero, they were 0.20 V off. The measured values were interpolated or scaled from other doses, and the other elements and quantities are unchecked at this one. No measured shift was compared for P. No measured shift was compared for V.", "limits": "There is no silicon channel, gate metal or fixed charge, and the layer was put at the interface by hand. The potentials have no explicit long-range electrostatics. PET-MAD's energies favour large dipoles more than r²SCAN's do, so it probably exaggerates differences between layers. The slab's free faces can set its gap. The melt's height is fixed by an assumed volume for each oxide, which the added thickness mostly repeats.", "note": "This is one small glass. Its step scatters from glass to glass by 0.6 to 1.2 V, depending on the layer, so only the mean of many is a prediction. A state's shares are as the DFT code divides it among the atoms, and another division would give other shares.", "zero_of_the_shifts": "The blank only adds HfO₂ to HfO₂, which should shift nothing, yet its vacuum step lies 0.41 ± 0.05 V from that of the stack with no layer, for an unknown cause. So the zero of these shifts is unsure by about that much, and those from the blank were mostly more negative than the measured ones.", "left_out_of_the_mean_because": "the gap was under 0.2 eV", "r2SCAN": {"vacuum_step_hafnia_less_silica_eV": 0.72, "slab_gap_eV": 0.082, "highest_filled_state_shares": {"Si": 0.0, "O": 0.95, "Hf": 0.05, "V": 0.0, "P": 0.0}, "lowest_empty_state_shares": {"Si": 0.01, "O": 0.23, "Hf": 0.0, "V": 0.76, "P": 0.01}, "threshold_shift_V": -1.766, "largest_force_left_eV_per_angstrom": 0.119, "dopants": {"P": {"effective_coordination_number": 3.9, "oxygen_bond_angstrom": 1.534, "share_of_its_oxygens_on_Si": 0.09, "share_of_its_oxygens_on_Hf": 0.36}, "V": {"effective_coordination_number": 3.59, "oxygen_bond_angstrom": 1.728, "share_of_its_oxygens_on_Si": 0.11, "share_of_its_oxygens_on_Hf": 0.44}}, "Si_O_Si_bridges": 45, "oxygens_on_one_Si": 6, "O_O_bonds": 0}, "structure_from_the_learned_potentials": {"cell_angstrom": [10.5, 10.5, 32.0], "elements": "Si O O Si Si Si Si O O Si Si O Si O O O O O O Si O O Si O O O O Si O Si O Si O O O O O O Si O O O Si O Si O Si Si O Si O Si Si O O Si O O O O O O O Si O Si O O O O O O O O O Hf Hf Hf O O O Hf O Hf O Hf O Hf Hf Hf O O O Hf O O Hf Hf O O Hf Hf O O O Hf O O Hf O O Hf O O O O O Hf Hf O O Hf O O Hf O O Hf Hf O O O O O O O O O O O Hf O O O O V O V O O O V O O O O O O P O O O V O O O O O V V O O O O O P O O P P O O O P O P", "tags": "000110000011010101110110011001011111011101001111100011011110010010101010121212222212222122112112112121211122111211212122112212222111211211211122111111111111111111111111111111111111111111", "positions_angstrom": [[0.76, 0.581, 5.951], [4.452, 4.374, 8.116], [8.65, 3.185, 6.84], [3.651, 3.355, 12.009], [9.922, 5.092, 10.474], [4.683, 7.5, 6.65], [5.706, 1.906, 6.043], [0.191, 9.733, 6.657], [2.17, 0.05, 5.298], [8.631, 1.666, 6.25], [6.235, 7.459, 10.596], [4.648, 7.625, 10.398], [9.533, 9.768, 7.8], [9.971, 5.572, 16.336], [4.379, 6.017, 6.037], [0.619, 4.507, 11.447], [1.183, 1.844, 6.876], [1.004, 0.593, 10.893], [8.625, 5.095, 11.47], [6.0, 1.571, 13.113], [5.341, 3.475, 5.778], [6.02, 10.462, 9.376], [7.64, 5.773, 12.553], [3.704, 10.429, 7.553], [3.813, 7.754, 8.006], [3.299, 10.326, 12.185], [10.372, 6.619, 10.114], [9.352, 4.511, 7.443], [2.787, 3.875, 6.14], [1.506, 5.274, 12.623], [4.206, 8.718, 5.66], [6.844, 3.699, 14.804], [10.403, 9.762, 9.113], [6.987, 4.764, 13.613], [7.108, 2.263, 14.044], [5.504, 0.213, 14.081], [7.197, 1.58, 5.5], [6.897, 8.836, 11.143], [3.306, 4.282, 9.237], [6.38, 6.38, 11.773], [8.646, 0.603, 7.493], [4.122, 3.702, 10.504], [1.56, 3.396, 7.087], [2.054, 3.38, 8.632], [3.348, 7.336, 9.487], [3.025, 4.67, 12.664], [0.851, 7.622, 10.95], [2.592, 0.855, 11.086], [2.076, 8.19, 10.023], [7.62, 7.162, 7.799], [9.89, 1.242, 5.257], [4.726, 0.668, 8.583], [7.029, 10.373, 10.667], [2.5, 2.258, 11.868], [8.622, 8.436, 7.796], [10.194, 10.172, 10.636], [7.055, 6.913, 9.303], [3.633, 0.964, 9.814], [2.966, 2.514, 15.535], [9.582, 4.357, 9.039], [0.354, 4.46, 6.808], [10.429, 8.835, 11.523], [4.675, 0.869, 5.323], [4.265, 4.461, 6.492], [8.644, 0.221, 10.675], [3.661, 10.243, 5.928], [2.822, 5.795, 9.558], [8.454, 5.859, 7.214], [1.006, 5.232, 14.143], [5.608, 1.663, 7.66], [6.451, 0.946, 11.737], [6.298, 7.531, 6.912], [2.281, 4.805, 23.108], [6.498, 1.542, 26.74], [4.435, 8.585, 23.124], [5.059, 1.54, 25.215], [8.57, 10.39, 22.679], [10.315, 5.036, 25.21], [6.172, 10.289, 24.928], [8.942, 5.034, 26.679], [3.646, 6.796, 24.735], [10.31, 1.54, 25.212], [3.111, 5.335, 20.857], [5.057, 8.542, 25.22], [3.644, 10.294, 24.732], [7.645, 10.289, 26.313], [8.904, 3.28, 24.727], [0.963, 5.46, 21.744], [7.648, 6.788, 26.313], [7.648, 3.285, 26.311], [7.792, 3.987, 20.724], [0.07, 2.654, 18.094], [3.686, 8.546, 26.692], [8.712, 3.202, 22.582], [7.446, 5.087, 22.755], [8.898, 6.79, 24.728], [3.734, 10.468, 22.638], [0.547, 8.616, 21.318], [1.246, 8.541, 26.74], [10.058, 4.866, 23.049], [2.395, 6.79, 26.317], [0.948, 1.359, 21.448], [6.181, 3.288, 24.919], [7.587, 1.587, 22.513], [10.129, 1.543, 23.111], [3.527, 3.314, 22.531], [0.931, 3.288, 24.92], [6.503, 5.036, 26.74], [9.295, 3.776, 19.342], [9.881, 10.306, 21.134], [9.973, 6.827, 21.304], [2.397, 3.288, 26.314], [9.988, 2.799, 20.971], [0.563, 4.848, 19.716], [0.924, 6.79, 24.927], [2.334, 2.862, 20.677], [0.922, 10.291, 24.926], [8.451, 7.041, 22.613], [2.393, 10.291, 26.316], [8.938, 8.54, 26.683], [1.762, 7.24, 22.29], [2.512, 4.345, 19.268], [3.688, 1.541, 26.689], [3.653, 3.287, 24.731], [3.717, 6.722, 22.529], [6.173, 6.791, 24.929], [1.251, 5.038, 26.74], [10.309, 8.541, 25.212], [5.064, 5.038, 25.216], [1.587, 7.77, 16.606], [4.602, 10.212, 20.647], [0.925, 8.228, 19.281], [8.894, 10.291, 24.726], [4.87, 4.984, 23.037], [4.812, 1.58, 23.093], [6.498, 8.539, 26.743], [1.96, 10.011, 21.682], [9.992, 8.584, 23.121], [1.245, 1.544, 26.741], [3.526, 7.922, 20.676], [1.462, 5.801, 15.984], [5.738, 6.776, 21.644], [3.691, 5.039, 26.685], [8.938, 1.535, 26.686], [8.082, 3.977, 15.851], [2.179, 7.913, 18.215], [6.297, 8.672, 15.571], [7.93, 0.757, 17.826], [3.657, 0.101, 15.836], [1.454, 0.937, 16.832], [2.717, 6.378, 18.446], [6.236, 4.753, 21.389], [5.653, 8.206, 19.442], [1.964, 4.249, 17.12], [1.904, 0.546, 14.352], [4.23, 3.932, 18.009], [9.722, 0.342, 17.632], [4.825, 2.64, 12.888], [0.449, 1.19, 18.059], [3.293, 8.5, 14.11], [3.547, 5.518, 15.712], [5.264, 3.445, 21.173], [3.476, 10.033, 13.937], [7.601, 6.411, 16.014], [7.47, 8.74, 22.673], [8.005, 2.298, 18.444], [7.356, 10.312, 18.938], [7.792, 7.303, 20.411], [3.824, 4.007, 16.391], [8.047, 7.873, 14.903], [1.138, 0.738, 19.296], [7.86, 9.773, 14.182], [8.311, 5.1, 18.079], [5.446, 3.662, 15.585], [6.036, 5.629, 19.656], [8.508, 5.303, 16.601], [3.549, 9.157, 18.537], [6.908, 0.572, 16.211], [2.494, 1.086, 15.688], [4.281, 8.947, 19.892], [2.351, 1.638, 22.861], [9.408, 8.229, 15.576], [1.528, 6.838, 12.183], [6.342, 7.033, 20.222], [8.372, 6.962, 13.425], [6.666, 10.07, 15.084]]}, "structure_after_r2SCAN": {"cell_angstrom": [10.5, 10.5, 32.0], "elements": "Si O O Si Si Si Si O O Si Si O Si O O O O O O Si O O Si O O O O Si O Si O Si O O O O O O Si O O O Si O Si O Si Si O Si O Si Si O O Si O O O O O O O Si O Si O O O O O O O O O Hf Hf Hf O O O Hf O Hf O Hf O Hf Hf Hf O O O Hf O O Hf Hf O O Hf Hf O O O Hf O O Hf O O Hf O O O O O Hf Hf O O Hf O O Hf O O Hf Hf O O O O O O O O O O O Hf O O O O V O V O O O V O O O O O O P O O O V O O O O O V V O O O O O P O O P P O O O P O P", "tags": "000110000011010101110110011001011111011101001111100011011110010010101010121212222212222122112112112121211122111211212122112212222111211211211122111111111111111111111111111111111111111111", "positions_angstrom": [[0.76, 0.581, 5.951], [4.452, 4.374, 8.116], [8.65, 3.185, 6.84], [3.597, 3.339, 12.0], [9.871, 5.067, 10.489], [4.683, 7.5, 6.65], [5.706, 1.906, 6.043], [0.191, 9.733, 6.657], [2.17, 0.05, 5.298], [8.631, 1.666, 6.25], [6.193, 7.428, 10.58], [4.607, 7.623, 10.387], [9.533, 9.768, 7.8], [9.865, 5.5, 16.36], [4.379, 6.017, 6.037], [0.571, 4.496, 11.45], [1.183, 1.844, 6.876], [0.942, 0.635, 10.828], [8.528, 4.957, 11.403], [5.895, 1.48, 13.084], [5.341, 3.475, 5.778], [5.999, 10.423, 9.351], [7.538, 5.628, 12.486], [3.704, 10.429, 7.553], [3.813, 7.754, 8.006], [3.192, 10.265, 12.07], [10.274, 6.619, 10.166], [9.352, 4.511, 7.443], [2.787, 3.875, 6.14], [1.454, 5.256, 12.635], [4.206, 8.718, 5.66], [6.732, 3.59, 14.751], [10.383, 9.734, 9.115], [6.843, 4.61, 13.501], [6.998, 2.124, 14.044], [5.354, 0.068, 13.947], [7.197, 1.58, 5.5], [6.86, 8.798, 11.132], [3.301, 4.283, 9.236], [6.311, 6.308, 11.712], [8.646, 0.603, 7.493], [4.103, 3.718, 10.511], [1.56, 3.396, 7.087], [2.054, 3.38, 8.632], [3.311, 7.331, 9.476], [2.973, 4.647, 12.668], [0.807, 7.608, 10.955], [2.534, 0.866, 11.027], [2.018, 8.159, 9.99], [7.62, 7.162, 7.799], [9.89, 1.242, 5.257], [4.726, 0.668, 8.583], [6.995, 10.334, 10.656], [2.438, 2.264, 11.807], [8.622, 8.436, 7.796], [10.163, 10.168, 10.632], [7.031, 6.906, 9.286], [3.622, 0.997, 9.787], [2.994, 2.258, 15.407], [9.582, 4.357, 9.039], [0.354, 4.46, 6.808], [10.434, 8.853, 11.532], [4.675, 0.869, 5.323], [4.265, 4.461, 6.492], [8.606, 0.188, 10.657], [3.661, 10.243, 5.928], [2.795, 5.79, 9.528], [8.454, 5.859, 7.214], [0.922, 5.207, 14.129], [5.608, 1.663, 7.66], [6.396, 0.908, 11.698], [6.298, 7.531, 6.912], [1.908, 4.535, 22.85], [6.061, 1.248, 26.526], [3.993, 8.286, 22.888], [4.623, 1.247, 25.0], [8.152, 10.096, 22.465], [9.879, 4.743, 24.996], [5.735, 9.996, 24.713], [8.506, 4.741, 26.464], [3.21, 6.503, 24.52], [9.873, 1.247, 24.997], [2.727, 5.118, 20.589], [4.621, 8.248, 25.005], [3.208, 10.0, 24.517], [7.208, 9.996, 26.098], [8.468, 2.987, 24.512], [0.539, 5.165, 21.539], [7.211, 6.495, 26.098], [7.212, 2.992, 26.096], [7.418, 3.719, 20.527], [-0.246, 2.487, 17.852], [3.25, 8.252, 26.478], [8.286, 2.904, 22.377], [7.007, 4.8, 22.558], [8.461, 6.497, 24.513], [3.306, 10.167, 22.438], [0.13, 8.339, 21.102], [0.809, 8.248, 26.525], [9.616, 4.613, 22.832], [1.958, 6.497, 26.102], [0.54, 1.072, 21.257], [5.744, 2.995, 24.704], [7.179, 1.293, 22.262], [9.701, 1.247, 22.892], [3.142, 2.986, 22.346], [0.495, 2.995, 24.705], [6.067, 4.743, 26.525], [8.911, 3.519, 19.196], [9.488, 10.036, 20.912], [9.579, 6.547, 21.052], [1.96, 2.995, 26.099], [9.634, 2.555, 20.786], [0.206, 4.566, 19.515], [0.488, 6.497, 24.712], [1.965, 2.598, 20.501], [0.486, 9.998, 24.711], [8.072, 6.748, 22.408], [1.956, 9.998, 26.102], [8.502, 8.247, 26.468], [1.356, 6.958, 22.044], [2.147, 4.058, 19.105], [3.251, 1.248, 26.474], [3.217, 2.994, 24.516], [3.284, 6.435, 22.313], [5.736, 6.498, 24.714], [0.815, 4.744, 26.525], [9.872, 8.248, 24.998], [4.628, 4.744, 25.001], [1.387, 7.75, 16.409], [4.234, 9.915, 20.461], [0.501, 8.117, 19.008], [8.458, 9.998, 24.511], [4.467, 4.69, 22.799], [4.391, 1.28, 22.868], [6.062, 8.246, 26.528], [1.561, 9.724, 21.438], [9.586, 8.297, 22.887], [0.809, 1.25, 26.526], [3.075, 7.645, 20.351], [1.373, 5.674, 16.021], [5.295, 6.496, 21.407], [3.255, 4.746, 26.47], [8.502, 1.242, 26.47], [8.041, 3.91, 15.689], [1.814, 7.766, 18.051], [6.097, 8.441, 15.34], [7.694, 0.464, 17.674], [3.404, -0.187, 15.684], [1.242, 0.847, 16.616], [2.1, 6.096, 18.121], [5.8, 4.492, 21.216], [5.273, 7.926, 19.221], [1.807, 3.898, 16.871], [1.762, 0.426, 14.159], [4.01, 3.758, 17.954], [9.478, 0.162, 17.324], [4.749, 2.57, 12.846], [0.166, 1.036, 17.814], [3.213, 8.328, 13.876], [3.427, 5.393, 15.727], [4.864, 3.167, 20.945], [3.352, 9.872, 13.806], [7.516, 6.328, 15.891], [7.071, 8.429, 22.475], [7.696, 1.994, 18.31], [7.209, 9.953, 18.773], [7.394, 7.056, 20.219], [3.67, 3.834, 16.34], [7.973, 7.736, 14.77], [0.814, 0.554, 19.059], [7.716, 9.634, 14.097], [8.051, 4.954, 17.95], [5.362, 3.574, 15.559], [5.682, 5.352, 19.44], [8.396, 5.208, 16.514], [3.227, 8.953, 18.294], [6.631, 0.317, 16.113], [2.326, 0.911, 15.521], [3.915, 8.682, 19.666], [1.922, 1.337, 22.671], [9.338, 8.121, 15.407], [1.5, 6.811, 12.163], [5.96, 6.753, 20.013], [8.331, 6.8, 13.32], [6.47, 9.857, 14.95]]}, "run_times": ["melt and quench of 2 cells with the learned potential PET-MAD, 64 runs (186 atoms): 2,482 to 6,458 s each on 4 vCPUs (AMD EPYC, Intel Xeon).", "r²SCAN relaxation, 127 runs (186 atoms): 178 to 1,046 s each on 16 vCPUs (AMD EPYC, Intel Xeon).", "HSE06 single point, 4 runs (186 atoms): 775 to 1,343 s each on 16 vCPUs (AMD EPYC, Intel Xeon)."]}